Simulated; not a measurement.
{"material": "amorphous Al₀.₉Si₀.₁O₁.₅₅ on InSb", "family": "amorphous insulators on silicon, germanium and other cubic channels", "design": {"channel": "InSb", "host": "Al", "guest": "Si", "share": 0.1, "nitrogen": 0}, "what": "one cell of amorphous Al₀.₉Si₀.₁O₁.₅₅", "formula": "Al44O76Si5", "method": "Quenched from the melt with the learned potential PET-MAD, which also gave the vibrations, and relaxed with its cell in r²SCAN (our DFT code). The gap with vibrations is from one snapshot, so its difference from the gap at rest is noisy. A gap is at Γ. It passes over one filled level for every 20 anions, and up to as many empty ones that are spread over fewer than ten atoms. Our DFT code is version 0.2.0, and VASP is version 6.6.1, in our patched build r10. PET-MAD gives forces in two ways, as the gradient of its energy and by a quicker direct prediction, which needn't agree with it. This cell was quenched with the gradient, and the glasses in the method's own check against measurements with the direct forces. The optical permittivity is from r²SCAN in VASP.", "check_against_measurements": {"summary": "This method failed its check, against internal photoemission from one group on 12 channels and photoemission from seven groups on silicon. Between channels, a change in the insulator's conduction edge over the channel's valence edge was 0.68 eV off (root mean square), where 0.5 was allowed and predicting no change gives 0.70. A change of insulator was 0.69 eV off for electrons, against 0.64, and 0.87 for holes, against 0.92. Without silica, both were about twice as far off as predicting no change. Against internal photoemission, the conduction edges of insulators other than silica lay 0.5 eV too low on silicon, on average, and 0.5 eV too high on germanium. Barriers for holes were 0.7 eV too high on average, and Al₂O₃'s and HfO₂'s on silicon 0.9 to 2.3 eV too high. Nine of the alloy channels weren't compared, SiGe among them. The channel's gap, which the barrier for electrons subtracts, is unchecked, as are the density, the permittivity and the bonds.", "properties": {}}, "caveats": ["By our own rule, a cell is partly crystallised if its cations' strongest Bragg peak is over half a perfect crystal's. Glassy ones have 0.15 to 0.4 of it, and some lie between.", "The hybrid's gaps of these glasses can miss those of real films by about 2 eV either way. Silica's is 9.9 eV against a measured 8.9 (Afanas'ev and Stesmans, 2000)."], "quench_ps": 13.8, "partly_crystallised": false, "density_g_cm3": 2.76, "optical_permittivity_zz": 2.531, "gap_ev": {"r2scan": 4.578, "hse06": 5.687, "dielectric_dependent_pbe0": 7.901, "dielectric_dependent_pbe0_with_vibrations": 7.637}, "cations": {"Al": {"anions_around": 4.432, "median_bond_angstrom": 1.8}, "Si": {"anions_around": 4.2, "median_bond_angstrom": 1.623}}, "largest_force_left_ev_angstrom": 0.033, "structure_from_learned_potential": {"lattice_angstrom": [[11.599, 0.0, 0.0], [0.0, 11.599, 0.0], [0.0, 0.0, 11.599]], "sites_fractional": [["O", 0.9341, 0.4624, 0.0461], ["O", 0.9533, 0.0494, 0.387], ["O", 0.2159, 0.9049, 0.046], ["O", 0.5009, 0.3316, 0.7473], ["Al", 0.1452, 0.6783, 0.357], ["O", 0.2225, 0.355, 0.0737], ["Al", 0.3344, 0.6309, 0.8048], ["O", 0.789, 0.6479, 0.0374], ["Al", 0.153, 0.0148, 0.9164], ["O", 0.0037, 0.6601, 0.4159], ["O", 0.6487, 0.8113, 0.1122], ["O", 0.5536, 0.1492, 0.6049], ["Al", 0.4045, 0.4372, 0.8117], ["O", 0.4844, 0.5733, 0.7766], ["Al", 0.202, 0.2672, 0.9406], ["O", 0.1161, 0.1293, 0.5486], ["Al", 0.0543, 0.2461, 0.765], ["Al", 0.1866, 0.7681, 0.102], ["Al", 0.4532, 0.9567, 0.8625], ["Al", 0.6835, 0.1697, 0.3809], ["Al", 0.5421, 0.7062, 0.7888], ["Si", 0.9958, 0.1218, 0.1135], ["Al", 0.8119, 0.3351, 0.5064], ["Al", 0.2602, 0.8687, 0.7546], ["O", 0.111, 0.9091, 0.8009], ["Al", 0.0496, 0.0168, 0.4917], ["Al", 0.6501, 0.1138, 0.9207], ["O", 0.1462, 0.3114, 0.6685], ["Al", 0.0311, 0.5089, 0.4437], ["O", 0.9018, 0.2219, 0.0747], ["O", 0.5138, 0.9508, 0.2523], ["Al", 0.2294, 0.2052, 0.5898], ["O", 0.8681, 0.8062, 0.78], ["O", 0.0307, 0.0391, 0.01], ["O", 0.7251, 0.3479, 0.6379], ["O", 0.0748, 0.3478, 0.8825], ["Al", 0.9919, 0.8741, 0.7171], ["Al", 0.6809, 0.3696, 0.2569], ["O", 0.8405, 0.5971, 0.273], ["O", 0.7631, 0.7652, 0.4675], ["O", 0.5536, 0.8881, 0.4732], ["O", 0.6592, 0.9629, 0.8406], ["Al", 0.5743, 0.9369, 0.1145], ["Al", 0.7223, 0.8312, 0.801], ["O", 0.2306, 0.723, 0.4866], ["O", 0.356, 0.1106, 0.4669], ["O", 0.292, 0.3255, 0.5173], ["O", 0.3142, 0.3054, 0.294], ["O", 0.491, 0.969, 0.7071], ["O", 0.4522, 0.9497, 0.0225], ["O", 0.3398, 0.5303, 0.9236], ["Al", 0.242, 0.2206, 0.1731], ["Al", 0.4212, 0.0493, 0.331], ["O", 0.7072, 0.1604, 0.7787], ["O", 0.5985, 0.5735, 0.505], ["O", 0.8883, 0.8477, 0.2908], ["O", 0.5628, 0.4694, 0.2912], ["O", 0.6422, 0.7575, 0.6851], ["O", 0.302, 0.979, 0.8511], ["Si", 0.256, 0.8657, 0.4781], ["O", 0.3302, 0.3096, 0.8683], ["Al", 0.2625, 0.5082, 0.0525], ["Al", 0.9144, 0.6593, 0.7225], ["Si", 0.8684, 0.9817, 0.3055], ["O", 0.844, 0.3756, 0.868], ["Al", 0.4026, 0.2595, 0.4232], ["O", 0.936, 0.4034, 0.4715], ["O", 0.2984, 0.9152, 0.6053], ["Al", 0.2917, 0.4586, 0.3084], ["O", 0.1386, 0.1506, 0.8424], ["O", 0.384, 0.5166, 0.413], ["O", 0.5104, 0.36, 0.4951], ["O", 0.3516, 0.8982, 0.3825], ["O", 0.1234, 0.5307, 0.5672], ["O", 0.7073, 0.3378, 0.4002], ["O", 0.3497, 0.5233, 0.1801], ["Si", 0.6611, 0.6971, 0.0376], ["O", 0.1299, 0.9042, 0.4459], ["Al", 0.5782, 0.301, 0.6207], ["Al", 0.9759, 0.4615, 0.9008], ["Al", 0.4138, 0.0455, 0.5995], ["Al", 0.4155, 0.2096, 0.7972], ["O", 0.9912, 0.5773, 0.8149], ["O", 0.7478, 0.4223, 0.1354], ["O", 0.154, 0.5204, 0.341], ["Al", 0.8688, 0.7153, 0.358], ["Al", 0.6241, 0.0472, 0.7031], ["O", 0.3365, 0.1495, 0.6836], ["Al", 0.699, 0.9071, 0.4822], ["O", 0.8797, 0.0509, 0.1807], ["O", 0.5019, 0.1147, 0.8758], ["Al", 0.8221, 0.3451, 0.0204], ["O", 0.7367, 0.0076, 0.3635], ["O", 0.0962, 0.1739, 0.1916], ["O", 0.1807, 0.6355, 0.0406], ["Al", 0.7918, 0.2855, 0.7613], ["Al", 0.841, 0.5482, 0.1336], ["O", 0.5624, 0.6049, 0.0719], ["Al", 0.7631, 0.1473, 0.1148], ["O", 0.7346, 0.9861, 0.613], ["O", 0.3019, 0.5003, 0.7122], ["Al", 0.4889, 0.8321, 0.3493], ["O", 0.4143, 0.7853, 0.8234], ["O", 0.9152, 0.2068, 0.7075], ["Si", 0.5186, 0.49, 0.4314], ["O", 0.3308, 0.0881, 0.2141], ["Al", 0.4908, 0.5844, 0.2012], ["O", 0.1776, 0.7642, 0.2464], ["O", 0.5253, 0.169, 0.3617], ["O", 0.8131, 0.5983, 0.6363], ["Al", 0.2233, 0.4261, 0.6125], ["O", 0.6448, 0.7359, 0.8981], ["O", 0.9583, 0.9816, 0.6159], ["Al", 0.3216, 0.0118, 0.0798], ["Al", 0.1498, 0.6723, 0.6127], ["O", 0.4899, 0.6998, 0.2921], ["O", 0.7066, 0.2155, 0.2344], ["O", 0.7095, 0.2367, 0.994], ["Al", 0.8532, 0.0922, 0.6126], ["O", 0.2563, 0.1405, 0.0242], ["O", 0.6681, 0.042, 0.0597], ["O", 0.2332, 0.7175, 0.7304], ["O", 0.7956, 0.1793, 0.5028], ["O", 0.0217, 0.7434, 0.6439], ["Al", 0.6992, 0.6645, 0.5705]]}, "structure_after_r2scan": {"lattice_angstrom": [[11.922, -0.108, -0.146], [-0.108, 11.089, -0.388], [-0.146, -0.388, 11.594]], "sites_fractional": [["O", 0.9497, 0.4784, 0.0469], ["O", 0.9252, 0.0459, 0.4229], ["O", 0.202, 0.8957, 0.0373], ["O", 0.4926, 0.3082, 0.7509], ["Al", 0.1335, 0.693, 0.3638], ["O", 0.218, 0.3485, 0.064], ["Al", 0.3502, 0.6263, 0.8127], ["O", 0.8013, 0.6825, 0.0602], ["Al", 0.1091, 0.0184, 0.943], ["O", 0.9972, 0.6455, 0.408], ["O", 0.6512, 0.832, 0.1293], ["O", 0.5704, 0.1371, 0.595], ["Al", 0.4005, 0.4173, 0.813], ["O", 0.4899, 0.5493, 0.7775], ["Al", 0.1913, 0.259, 0.9267], ["O", 0.1615, 0.0868, 0.4748], ["Al", 0.0476, 0.2375, 0.7485], ["Al", 0.1796, 0.758, 0.0964], ["Al", 0.4593, 0.9355, 0.8516], ["Al", 0.6667, 0.2434, 0.385], ["Al", 0.5607, 0.6823, 0.7965], ["Si", 0.9823, 0.1267, 0.1362], ["Al", 0.8064, 0.3947, 0.5304], ["Al", 0.2254, 0.8712, 0.78], ["O", 0.0884, 0.9014, 0.8286], ["Al", 0.0517, 0.9945, 0.4849], ["Al", 0.6473, 0.1148, 0.9275], ["O", 0.1492, 0.2627, 0.6487], ["Al", 0.0426, 0.4958, 0.441], ["O", 0.9041, 0.2384, 0.1041], ["O", 0.49, 0.9624, 0.262], ["Al", 0.2535, 0.1741, 0.5556], ["O", 0.8691, 0.8012, 0.7617], ["O", 0.9944, 0.0293, 0.0301], ["O", 0.7223, 0.367, 0.6593], ["O", 0.0893, 0.3604, 0.8578], ["Al", 0.9919, 0.8775, 0.7121], ["Al", 0.7211, 0.439, 0.2603], ["O", 0.8194, 0.5781, 0.2773], ["O", 0.7606, 0.7645, 0.4685], ["O", 0.5513, 0.9132, 0.4799], ["O", 0.682, 0.9678, 0.843], ["Al", 0.5595, 0.9467, 0.1265], ["Al", 0.7356, 0.8257, 0.8135], ["O", 0.2276, 0.7047, 0.5027], ["O", 0.3852, 0.1287, 0.4414], ["O", 0.2974, 0.3233, 0.5243], ["O", 0.298, 0.3036, 0.2878], ["O", 0.5061, 0.958, 0.7008], ["O", 0.4528, 0.9333, 0.0181], ["O", 0.3543, 0.5219, 0.9302], ["Al", 0.2315, 0.2172, 0.164], ["Al", 0.4289, 0.1028, 0.2945], ["O", 0.6939, 0.174, 0.7835], ["O", 0.5821, 0.5971, 0.5096], ["O", 0.8962, 0.8394, 0.2971], ["O", 0.5806, 0.4966, 0.2825], ["O", 0.6574, 0.7404, 0.698], ["O", 0.3132, 0.9724, 0.8606], ["Si", 0.2336, 0.8554, 0.5076], ["O", 0.3193, 0.2807, 0.8547], ["Al", 0.2673, 0.5021, 0.0474], ["Al", 0.9156, 0.6498, 0.7018], ["Si", 0.8544, 0.9758, 0.3123], ["O", 0.8644, 0.3631, 0.8731], ["Al", 0.4034, 0.2984, 0.4208], ["O", 0.9348, 0.4002, 0.465], ["O", 0.2139, 0.9043, 0.637], ["Al", 0.2946, 0.4637, 0.3016], ["O", 0.0969, 0.1395, 0.8462], ["O", 0.4135, 0.468, 0.3977], ["O", 0.5331, 0.3551, 0.5097], ["O", 0.3507, 0.9, 0.4594], ["O", 0.1198, 0.5111, 0.5781], ["O", 0.6997, 0.4168, 0.4181], ["O", 0.3526, 0.5262, 0.177], ["Si", 0.6698, 0.7113, 0.0519], ["O", 0.1147, 0.8598, 0.4326], ["Al", 0.5856, 0.2931, 0.6375], ["Al", 0.9881, 0.4662, 0.9007], ["Al", 0.4531, 0.0284, 0.5627], ["Al", 0.4107, 0.1768, 0.7866], ["O", 0.9721, 0.5729, 0.8062], ["O", 0.7537, 0.4411, 0.1123], ["O", 0.1624, 0.5214, 0.3473], ["Al", 0.8659, 0.7068, 0.3662], ["Al", 0.6395, 0.0417, 0.6996], ["O", 0.3506, 0.1134, 0.6548], ["Al", 0.6948, 0.9115, 0.4735], ["O", 0.871, 0.0624, 0.2045], ["O", 0.5017, 0.1035, 0.8818], ["Al", 0.8358, 0.3462, 0.0205], ["O", 0.7265, 0.9865, 0.3503], ["O", 0.0944, 0.1698, 0.2043], ["O", 0.1752, 0.6194, 0.0245], ["Al", 0.7953, 0.2827, 0.7599], ["Al", 0.8513, 0.5628, 0.1256], ["O", 0.5732, 0.6148, 0.0797], ["Al", 0.756, 0.168, 0.1353], ["O", 0.7497, 0.9958, 0.5994], ["O", 0.2966, 0.4879, 0.7219], ["Al", 0.4634, 0.8522, 0.3649], ["O", 0.4418, 0.7683, 0.8289], ["O", 0.9094, 0.2149, 0.6818], ["Si", 0.553, 0.4798, 0.4269], ["O", 0.3391, 0.0993, 0.1726], ["Al", 0.4923, 0.5949, 0.2013], ["O", 0.1755, 0.7488, 0.2394], ["O", 0.5268, 0.2237, 0.3252], ["O", 0.8186, 0.5753, 0.6004], ["Al", 0.2141, 0.4019, 0.6238], ["O", 0.6612, 0.7316, 0.9087], ["O", 0.9769, 0.992, 0.6172], ["Al", 0.3184, 0.0032, 0.0357], ["Al", 0.1585, 0.6589, 0.6312], ["O", 0.4665, 0.7158, 0.2951], ["O", 0.7304, 0.2697, 0.2533], ["O", 0.727, 0.233, 0.9988], ["Al", 0.8581, 0.1049, 0.5621], ["O", 0.2185, 0.1251, 0.011], ["O", 0.6456, 0.0652, 0.0836], ["O", 0.2357, 0.7108, 0.7588], ["O", 0.7728, 0.2178, 0.4914], ["O", 0.029, 0.7337, 0.6433], ["Al", 0.7015, 0.6642, 0.5683]]}, "run_times": ["r²SCAN and HSE06 on the channel's crystal in our DFT code (8 atoms): 59 s on 16 vCPUs (AMD EPYC).", "melt and quench of the insulator on the channel with PET-MAD, 10 runs (314 atoms): 1,057 to 1,584 s each on 16 vCPUs (AMD EPYC, Intel Xeon).", "r²SCAN relaxation of the stack in our DFT code, 10 runs (314 atoms): 298 to 627 s each on 16 vCPUs (AMD EPYC, Intel Xeon).", "melt, quench and vibrations of the glass with PET-MAD, on its energy's gradient, 6 runs (125 atoms): 4,463 to 4,611 s each on 4 vCPUs (AMD EPYC).", "r²SCAN relaxation of the glass in our DFT code, 6 runs (125 atoms): 143 to 1,448 s each on 16 vCPUs (AMD EPYC, Intel Xeon).", "levels of the glass in our DFT code, once with HSE06 and twice with dielectric-dependent PBE0, 6 runs (125 atoms): 157 to 767 s each on 16 vCPUs (AMD EPYC, Intel Xeon)."]}